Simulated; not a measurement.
{"formula": "Cu2MnSnSeS3", "space_group": "Cm", "property": "electric field gradients and quadrupole couplings", "method": {"name": "r²SCAN", "program": "dft", "known_error": "In our tests on 74 crystals, none a known magnet or with a U, 83 quadrupole couplings lay typically 10% from the measured ones, but small ones can be far off, and in four salts with nearly degenerate d orbitals Fe's Mössbauer splittings were mostly 1.6 to 3 times too large."}, "notes": ["The gradients are for atoms at rest. Vzz is the tensor's principal value of largest size. A coupling is the size of eQVzz/h, for the isotope's tabulated quadrupole moment Q (Stone, IAEA, INDC(NDS)-0833, 2021). A site's number counts its element's sites in the structure's order.", "Spin–orbit coupling is left out, which can move the gradients at and beside Sn. In our tests it moved some heavy elements' by next to nothing, and Bi's in Bi₂Se₃ by over half.", "The gradients are those of the magnetic state, whose order, uneven filling of the orbitals or slight distortion can give a site a gradient or an asymmetry that the structure's symmetry forbids. Where it makes a site's atoms differ, the largest is given. An NQR line leaves out the hyperfine field of that order, which would split it.", "The remaining notes are on the crystal's structure and ground state.", "r²SCAN can choose the wrong magnetic order, or give one to a crystal that really has none."], "caution": "The crystal's structure or ground state is in some doubt; see the notes after the results.", "values": {"sites": {"Cu": {"Vzz_1e21_V_per_m2": 1.61, "asymmetry": 0.42, "Vzz_axis": "towards a neighbouring Se", "isotope": "63Cu", "quadrupole_coupling_size_MHz": 8.58, "highest_NQR_line_MHz": 4.42}, "Mn": {"Vzz_1e21_V_per_m2": 1.45, "asymmetry": 0.79, "isotope": "55Mn", "quadrupole_coupling_size_MHz": 11.6, "highest_NQR_line_MHz": 3.18}, "Sn": {"Vzz_1e21_V_per_m2": -1.76, "asymmetry": 0.28}, "Se": {"Vzz_1e21_V_per_m2": 28.2, "asymmetry": 0.03}, "S1": {"Vzz_1e21_V_per_m2": 11.3, "asymmetry": 0.11, "isotope": "33S", "quadrupole_coupling_size_MHz": 18.9, "highest_NQR_line_MHz": 9.47}, "S2": {"Vzz_1e21_V_per_m2": 10.9, "asymmetry": 0.13, "isotope": "33S", "quadrupole_coupling_size_MHz": 18.3, "highest_NQR_line_MHz": 9.17}}}, "structure": {"cell": {"a": 7.853, "b": 7.848, "c": 6.73, "beta": 125.52}, "sites": [["Cu", "4b", 0, 0.2354, 0], ["Mn", "2a", 0.4947, 0, 0.4724], ["Sn", "2a", 0.9895, 0, 0.4861], ["Se", "2a", 0.3872, 0, 0.7625], ["S", "2a", 0.8722, 0, 0.7526], ["S", "4b", 0.3579, 0.2505, 0.2166]], "relaxed_in": "r²SCAN", "starting_structure": "a calculated one from the Open Quantum Materials Database"}, "ground_state": {"method": "r²SCAN", "program": "dft", "energy_above_hull_meV_per_atom": 20, "magnetic_order": "antiferromagnetic"}, "notes_on_the_results": {"notes": ["By Löwdin's projections, Cu's d orbitals hold 9.80 electrons, and dxy + dx²−y² − (dxz + dyz)/2 − dz² is −0.01, with z along the axis of Vzz. These counts move charge from anions to cations, so they compare only between sites with like neighbours, and to about 0.03 electron. A positive imbalance makes Vzz more positive, but uneven p orbitals, which aren't counted, often outweigh it.", "The remaining notes are on the crystal's structure and ground state.", "Without a U, the gap in r²SCAN of a compound with moments on an open d shell can be several times too narrow."]}, "run_times": {"this_property": ["r²SCAN single point with electric field gradients (16 atoms, 126 k-points, spin-polarised): 99 s on 16 vCPUs (AMD EPYC).", "r²SCAN single point (16 atoms, 126 k-points, spin-polarised): 2.1 min on 16 vCPUs (AMD EPYC).", "Together these used 61 vCPU-minutes."]}}